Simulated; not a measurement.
{"formula": "AgCu2NbSe4", "space_group": "P-42m", "property": "point defect", "of": {"defect": "Cu on Nb's site"}, "method": {"name": "HSE06 supercell at one k-point, with the atoms held where r²SCAN+rVV10 left them after a search in PBEsol, and corrected for its size", "program": "VASP 6.6.1, with our DFT code for the band gap and the permittivities, and pydefect 0.10.1 for the correction"}, "notes": ["Charges from +2 to −4 were calculated, in a supercell of 48 atoms whose images lie 10.0 Å apart. There, at one mean-value k-point, away from Γ, VASP relaxed 26 defect structures with PBEsol, and then, with r²SCAN+rVV10, the best at each charge that the defect held. A relaxation stops, often at its first step in the second functional, once it is predicted to gain under 4 meV more in the first or 8 meV in the second, and that gain is counted. One that runs out of steps may have up to 50 meV left. The size correction (after Kumagai and Oba) uses a static permittivity of 6.4 to 7.2 by axis.", "Where Cu has a partly filled d or f shell, its levels are less sure, since its structures and spins come from semilocal functionals, and a hybrid too can misplace such a shell.", "Each charge's spin was chosen at a k-point that splits degenerate levels, and in PBEsol unless another came close there, so a higher one may be the true one. Only the nearest neighbours are listed, so longer bonds may be left out.", "The remaining notes are on the crystal's structure and ground state.", "r²SCAN+rVV10 puts Cu's and Ag's filled d levels too high, so such a compound's gap is typically 0.6 to 1.1 eV too narrow, and can close."], "values": {"host_band_gap_eV": 2.02, "stable_charges": [0, -1, -2], "transition_levels": [{"charges": "0/-1", "above_valence_band_eV": 0.52, "below_conduction_band_eV": 1.5}, {"charges": "-1/-2", "above_valence_band_eV": 1.55, "below_conduction_band_eV": 0.47}]}, "structure": {"cell": {"a": 5.649, "c": 6.034}, "sites": [["Ag", "1a", 0, 0, 0], ["Cu", "2f", 0.5, 0, 0.5], ["Nb", "1c", 0, 0, 0.5], ["Se", "4n", 0.2566, 0.2566, 0.274]], "relaxed_in": "r²SCAN+rVV10", "starting_structure": "a calculated one, made by putting other elements into a structure from the Materials Project or the Crystallography Open Database and relaxing it with the learned potential PET-OMat"}, "ground_state": {"method": "r²SCAN+rVV10", "program": "our DFT code", "energy_above_hull_meV_per_atom": 0, "magnetic_order": "none"}, "notes_on_the_results": {"notes": ["VASP then ran HSE06 on six of the defect's structures and on the perfect cell, with the atoms held. Those are the states that were stable in r²SCAN or might become so, with any other spin that lay lowest in PBEsol but that neither of the two could hold, and the hybrid hasn't tested any other charge. The valence-band top is the perfect cell's highest level, moved by r²SCAN's step from its k-point to the true top, and the gap of 2.0 eV is HSE06's by our DFT code.", "As the Fermi level rises through the gap, the defect's charge goes from 0 to −1, then −2. (0/−1) lies 0.52 eV above the valence-band top and 1.50 eV below the conduction-band bottom. (−1/−2) lies 1.55 eV above the valence-band top and 0.47 eV below the conduction-band bottom. No positive state was found to be stable in the gap (though the crossing (+1/0) lies only 0.09 eV inside the valence band).", "Counting from the valence-band top, the study from r²SCAN+rVV10's energies, in the same gap, has (+1/0) at 0.23 eV; (0/−1) at 0.83 eV; (−1/−2) at 1.66 eV.", "At a charge of −2, with two unpaired electrons and 72% of the atoms' spin on one Cu and four Se, it has 4 Se at 2.49 to 2.54 Å, 1 Ag at 2.69 Å and 4 Cu at 2.75 Å, where Nb had 4 Se at 2.46 Å and 4 Cu at 2.82 Å. At a charge of −1, with three unpaired electrons and 69% of the atoms' spin on one Cu and four Se, it has 4 Se at 2.46 Å, 4 Cu at 2.75 Å and 1 Ag at 2.92 Å, where Nb had 4 Se at 2.46 Å, 4 Cu at 2.82 Å and 1 Ag at 3.02 Å. At a charge of 0, with two unpaired electrons and 60% of the atoms' spin on three Se and one Cu, it has 4 Se at 2.43 Å, 4 Cu at 2.76 to 2.80 Å and 1 Ag at 2.94 Å, where Nb had 4 Se at 2.46 Å, 4 Cu at 2.82 Å and 1 Ag at 3.02 Å."], "on_the_method": {"known_error": "This sort of defect wasn't checked systematically, but donors' levels deeper than 0.1 eV were 0.3 eV from measured ones on average, and anion vacancies' 0.5 eV."}}, "run_times": {"this_property": ["Our DFT code, r²SCAN single point, 2 runs (8 atoms): 7 s (48 k-points) and 19 s (192 k-points) on 4 vCPUs (AMD EPYC).", "Our DFT code, r²SCAN single point with band energies, 2 runs (8 atoms, 48 k-points): 14 s (bands at 20 k-points) and 38 s (bands at 41 k-points) on 4 vCPUs.", "Our DFT code, HSE06 single point with band energies (8 atoms, 5×5×5 k-mesh, bands at 7 k-points): 2.3 min on 16 vCPUs (Intel Xeon).", "Our DFT code, r²SCAN single point with band energies (8 atoms, 5×5×5 k-mesh, bands at 4 k-points): 8 s on 4 vCPUs (AMD EPYC).", "Our DFT code, r²SCAN DFPT Γ-point phonons, permittivity and Born charges with their ground state (8 atoms, 5×5×5 k-mesh, further k-points of its own for the field's response): 36 s on 16 vCPUs (Intel Xeon).", "pydefect, finite-size charge corrections, 32 runs: 2 to 3 s each on 4 vCPUs (AMD EPYC), summing to 74 s.", "Its runs, timed or not, include those on the perfect crystal, and the semilocal search for the defect's structures."]}}